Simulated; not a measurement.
{"formula": "Rh4Si3Sb", "space_group": "Pm", "property": "electric field gradients and quadrupole couplings", "method": {"name": "r²SCAN", "program": "dft", "known_error": "In our tests on 74 crystals, 83 quadrupole couplings of various elements lay typically 10% from the measured ones, and within 25% four times in five, though small ones can be far off."}, "notes": ["The gradients are for atoms at rest. Vzz is the tensor's principal value of largest size. A coupling is the size of eQVzz/h, for the isotope's tabulated quadrupole moment Q (Stone, IAEA, INDC(NDS)-0833, 2021). A site's number counts its element's sites in the structure's order.", "Spin–orbit coupling is left out, which can move the gradients at and beside Sb. In our tests it moved some heavy elements' by next to nothing, and Bi's in Bi₂Se₃ by over half."], "caution": "Some of these results are doubtful; see the notes after them.", "structure": {"cell": {"a": 5.575, "b": 3.4, "c": 6.38, "beta": 90.52}, "sites": [["Rh", "1a", 0, 0, 0], ["Rh", "1a", 0.4812, 0, 0.8792], ["Rh", "1b", 0.0046, 0.5, 0.3753], ["Rh", "1b", 0.4961, 0.5, 0.4509], ["Si", "1a", 0.202, 0, 0.586], ["Si", "1a", 0.678, 0, 0.2394], ["Si", "1b", 0.3105, 0.5, 0.1034], ["Sb", "1b", 0.8173, 0.5, 0.7464]], "relaxed_in": "r²SCAN", "starting_structure": "a calculated one from the Open Quantum Materials Database"}, "values": {"sites": {"Rh1": {"Vzz_1e21_V_per_m2": 5.4, "asymmetry": 0.55}, "Rh2": {"Vzz_1e21_V_per_m2": 6.44, "asymmetry": 0.47}, "Rh3": {"Vzz_1e21_V_per_m2": 5.3, "asymmetry": 0.76}, "Rh4": {"Vzz_1e21_V_per_m2": 6.99, "asymmetry": 0.25}, "Si1": {"Vzz_1e21_V_per_m2": -3.97, "asymmetry": 0.94}, "Si2": {"Vzz_1e21_V_per_m2": -3.89, "asymmetry": 0.25}, "Si3": {"Vzz_1e21_V_per_m2": -2.68, "asymmetry": 0.08}, "Sb": {"Vzz_1e21_V_per_m2": -14.8, "asymmetry": 0.23, "Vzz_axis": "at 42° to its shortest bond (to Rh)", "isotope": "121Sb", "quadrupole_coupling_size_MHz": 194, "highest_NQR_line_MHz": 57.7}}}, "ground_state": {"method": "r²SCAN", "program": "dft", "energy_above_hull_meV_per_atom": 74, "magnetic_order": "none"}, "notes_on_the_results": {"notes": ["By Löwdin's projections, Sb's p orbital along the axis of Vzz holds 1.13 electrons, and the two across it 1.02 each on average. These counts move charge from anions to cations, so they compare only between sites with like neighbours, and to about 0.03 electron. In our tests an imbalance of under 0.2 electron followed the gradient poorly.", "At Rh1, Rh2, Rh3, Rh4, Si1, Si2 and Si3, a coarser mesh of k-points may change the gradient by up to a quarter, or by 0.04 × 10²¹ V/m² where it is small.", "Where the asymmetry is near 1, Vzz's sign and axis say little."]}, "run_times": {"this_property": ["r²SCAN single point with electric field gradients, 2 runs (8 atoms): 29 s (1,456 k-points) and 52 s (3,360 k-points) on 16 vCPUs (AMD EPYC).", "r²SCAN single point (8 atoms, 720 k-points): 24 s on 16 vCPUs (AMD EPYC).", "Together these used 28 vCPU-minutes."]}}